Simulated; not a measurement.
{"formula": "Sc3ZrCo", "space_group": "C2/m", "property": "magnetic ground state among collinear orders", "method": {"name": "r²SCAN", "program": "dft", "known_error": "On metals of V to Ni other than oxides and halides in our tests, it told rightly whether a magnet has a net moment or is an antiferromagnet in 82 of 96, made strong magnets' net moments 14% too large on average, and gave moments to 13 of 22 that have no magnetic order. Its competing phases and elements may have used any of our builds. Put on one zero, their energies agreed within 0.13 meV per atom in nine of ten, but about one magnetic run in fifty ended in another state."}, "notes": ["The moments are spins alone, and a site's is that within a sphere whose radius is about 0.4 of its atom's shortest bond.", "A label such as Sc1 counts that element's sites, in the structure's order.", "r²SCAN puts the magnetic metals Cr, Fe and Co too low in energy beside many of their compounds, so one that has been made can seem unstable, most of all where that element is among its competing phases."], "caution": "Some of these results are doubtful; see the notes after them.", "structure": {"cell": {"a": 10.503, "b": 7.954, "c": 7.385, "beta": 134.66}, "sites": [["Sc", "4i", 0.0472, 0, 0.3372], ["Sc", "8j", 0.2462, 0.3007, 0.7887], ["Zr", "4i", 0.4462, 0, 0.7377], ["Co", "4i", 0.2564, 0, 0.8705]], "relaxed_in": "r²SCAN", "starting_structure": "a calculated one from the Alexandria database"}, "values": {"magnetic_order": "ferromagnetic", "kind_of_order_is_decided_in_this_method": false, "net_moment_μB_per_formula_unit": 0.51, "magnetisation_T": 0.054, "site_moments_μB": {"Sc1": 0.04, "Sc2": 0.03, "Zr": 0.05, "Co": 0.07}, "spin_polarisation_at_fermi_level_percent": -3, "list_of_orders": [{"order": "parallel spins", "energy_meV_per_magnetic_atom": -0.4}, {"order": "no moments", "energy_meV_per_magnetic_atom": 0}]}, "ground_state": {"method": "r²SCAN", "program": "dft", "energy_above_hull_meV_per_atom": 103}, "notes_on_the_results": {"notes": ["By their coarse meshes of k-points, the list's energies can be several meV off.", "The polarisation is averaged over about 0.1 eV, and is negative since it favours the minority spin.", "The magnetic order is undecided, since the lowest states are too close to rank with confidence. One of them has no moments, and the values are for another. DFT often gives a metal weak moments that the real one lacks, so this one's may not be real.", "No state is clearly lower than this one, of those found from 11 collinear starts. The list's distances and energies, per Sc or Zr or Co atom, are from rougher runs with fewer k-points, on the structure relaxed from parallel spins. With the full k-points, and relaxed only where that promised a gain, the best other state lies 0.4 meV per Sc or Zr or Co atom higher. One rougher run, whose opposed spins are slight within the atomic spheres, ended 0.2 meV per Sc or Zr or Co atom below parallel spins, and isn't counted among the other states."]}}